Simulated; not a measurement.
{"formula": "PbMnCl4", "space_group": "I4_1/amd", "property": "effective masses", "method": {"name": "r²SCAN+U+rVV10 without spin–orbit coupling or phonons, as the bare bands' conductivity masses, averaged over each edge's carriers at 300 K", "program": "The DFT code and BoltzTraP2 26.3.1", "known_error": "We have no test on magnets, whose masses depend strongly on the functional and the U."}, "notes": ["A carrier's mass is the harmonic mean over directions.", "The distance to the next band is the least at one k-point, among the states within 0.1 eV of the edge.", "The masses are averaged over magnetic domains.", "Spin–orbit coupling on its heavy atoms can change the masses markedly.", "The moments are held in their order, which a real crystal may have lost at 300 K. Another order, even of nearly the same energy, can halve or double a heavy mass.", "These masses can depend strongly on the U, and with the same U two codes differed by a quarter in one of our tests. Real carriers in such a crystal may hop as small polarons, which are left out.", "The remaining notes are on the crystal's structure and ground state.", "In our tests on five chlorides and bromides, the gap in r²SCAN with a U was up to 1.5 eV too narrow.", "With spin–orbit coupling a gap in r²SCAN+U+rVV10 is usually too narrow, so it needn't be nearer the real one than the gap without.", "r²SCAN+U+rVV10 can choose the wrong magnetic order, or give one to a crystal that really has none."], "structure": {"origin_choice": 2, "cell": {"a": 9.199, "c": 8.402}, "sites": [["Pb", "4a", 0, 0.75, 0.125], ["Mn", "4b", 0, 0.25, 0.375], ["Cl", "16h", 0, 0.0627, 0.1842]], "relaxed_in": "r²SCAN+U+rVV10 (U = 1.7 eV on Mn)", "starting_structure": "a calculated one from the Alexandria database"}, "values": {"electron_mass_mₑ": 1.1, "electron_masses_by_direction_mₑ": {"in the ab plane": 1.0, "along c": 1.3}, "electron_density_of_states_mass_mₑ": 1.6, "effective_density_of_conduction_states_at_300_K_per_cm3": 5.2e+19, "distance_to_the_next_conduction_band_of_its_spin_eV": 0.05, "hole_mass_mₑ": 2.0, "hole_masses_by_direction_mₑ": {"in the ab plane": 1.4, "along c": 34}, "hole_density_of_states_mass_mₑ": 6.0, "effective_density_of_valence_states_at_300_K_per_cm3": 3.7e+20, "distance_to_the_next_valence_band_of_its_spin_eV": 0.01}, "ground_state": {"method": "r²SCAN+U+rVV10", "program": "dft", "energy_above_hull_meV_per_atom": 93, "magnetic_order": "antiferromagnetic"}, "notes_on_the_results": {"notes": ["The magnetic cell is twice as large as the crystal's primitive cell. That folds the bands, so the next band can be the same one, brought from another wavevector."]}, "run_times": {"this_property": ["r²SCAN+U+rVV10 single point with band energies, 7 runs (24 atoms, 64 k-points, spin-polarised): from 24 s (bands at 2 k-points) to 5.3 min (bands at 320 k-points) on 16 vCPUs (Intel Xeon), summing to 16 min.", "BoltzTraP2, band interpolation and Boltzmann transport (24 atoms, 14 bands, 483 irreducible k-points): 18 s on 4 vCPUs (Intel Xeon).", "Together these used 4.3 vCPU-hours."]}}